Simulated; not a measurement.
{"property": "adsorption energy", "adsorbate": "H2", "adsorbate_name": "hydrogen", "adsorbate_formula": "H2", "surface": "bare amorphous InGaZnO₄", "series": ["Adsorption of light diatomic gases on bare amorphous InGaZnO₄, changing the molecule"], "definition": "The energy of the slab with one adsorbate, less those of the relaxed clean slab and the free adsorbate, so that a negative one means binding. It has no zero-point, thermal or spin–orbit term.", "method": "Plane-wave PAW DFT, with a dipole correction and Gaussian smearing of 0.01 eV, extrapolated to none. r²SCAN+rVV10 relaxed the slabs at a cutoff of 570 eV with the Γ point. rev-vdW-DF2, RPBE-D3, HSE06-D3 and ωB97M-V are self-consistent single points on those structures, at 510 eV (570 for ωB97M-V). D3 is the dftd3 library's, with zero damping for RPBE and Becke–Johnson damping for HSE06. The free adsorbate is in a box, at Γ. The DFT code's cutoffs are the middle of a smooth edge, and its single points have its search for lower electronic states. The slab's runs have no spin, and that with the adsorbate was tested for a magnetic state.", "slab": "The slab was cut from a glass that the learned potential PET-MAD-S 1.6 quenched from the melt, and that r²SCAN+rVV10 relaxed to zero stress. Its lower part is held, and carries three split water molecules. That potential placed the water, and annealed the slab, and r²SCAN+rVV10 then chose among several forms. Its cell has 51 O, 12 Zn, 12 In, 12 Ga and 6 H, and one adsorbate on one side, which is 0.86 per nm².", "search": "The learned potential PET-MAD with D3 proposed poses from 80 starts and 24 further moves. DFT took a few steps in 10 trials, and went on to relax 4. The search was for the whole molecule, and didn't look for its reactions, whose products may lie much lower. Starts were put in contact, so a barrier may lie between the gas and a structure here.", "known_errors": "Against 25 measured energies of small molecules on bare MgO, TiO₂ and ZnO, r²SCAN+rVV10 passed our check. It missed them by 0.12 eV on average (20% of their mean), always binding too strongly, and changes between like cases by 0.08 eV (23%). The other methods' errors in the energies were 9% in rev-vdW-DF2, 17% in RPBE-D3, 24% in HSE06-D3 and 19% in ωB97M-V. None of those faces was a glass, so this case counts as unchecked. In 76 adsorptions of molecules on silicon and, less often, its oxide and nitride, mostly weak ones, the mean differences from our values corrected to CCSD(T) were 8% (0.05 eV) for r²SCAN+rVV10, 10% for rev-vdW-DF2, 12% for ωB97M-V, 15% for RPBE-D3 and 17% for HSE06-D3. In 70 random cases, two searches that were at least as thorough as this one differed by over 0.05 eV in five (by up to 1.2 eV, or about 50%), and in a sixth only one of them found a minimum with the molecule whole. So a lower structure is missed in a few per cent or more. In 25 cases, 1.3 to 2 times the area moved the energy by 0.02 eV on average (1%), and 0.19 at most. In 27 cases on nine crystalline faces, a slab half as thick again moved it by 0.01 eV on average (1%) and 0.08 at most, but on rutile TiO₂(110) the thickness moved it by up to 0.3 eV (12%). ", "notes": ["This is one patch of 1.2 nm² of one glass, whose sites differ from each other and from other patches'."], "adsorption_energy_eV": {"r²SCAN+rVV10": -0.23, "rev-vdW-DF2": -0.15, "RPBE-D3": -0.17, "HSE06-D3": -0.22, "ωB97M-V": -0.21}, "agreement": "The 5 functionals agree on the sign. They span 0.08 eV, or 35% of r²SCAN+rVV10's value.", "in_r²SCAN+rVV10": {"geometry": {"about": "A bond here is a distance within 0.4 Å of the sum of two covalent radii, or 0.3 Å with H, and a partial one within about 0.7 Å.", "binding": "Its H is near enough to the surface's Zn for a long or partial bond.", "bonds_to_the_surface": {"adsorbate H to surface Zn (which had bonds to 3 O)": {"ang": [2.16], "bond_index_ICOBI": [0.03]}}, "height_of_its_lowest_H_over_the_outermost_O_ang": 0.2, "its_most_changed_bonds_free_and_adsorbed_ang": {"H–H": [[0.741, 0.757]]}, "largest_move_in_the_slab_but_for_H_ang": {"Zn": 0.11}, "shortest_distance_to_its_periodic_images_ang": 10.12}, "parts_of_the_energy_eV": {"straining_the_slab": 0.03, "straining_the_adsorbate": 0.0, "joining_the_two_in_those_shapes": -0.26}, "rVV10's_term_within_the_whole_eV": -0.05, "bader_charges_e": {"net_on_the_adsorbate's_atoms": 0.03, "at_its_closest_bonds_before_and_after": {"adsorbate H": [0.0, -0.01], "surface Zn (which had bonds to 3 O)": [1.28, 1.29]}}, "dipole_of_the_free_adsorbate_debye": 0.0, "shift_of_the_vacuum_level_on_adsorption_eV": -0.18, "vibrations": {"about": "Harmonic and unscaled. The slab is fixed. Modes against the surface are rough, and those under 100 cm⁻¹ aren't listed.", "free_per_cm": [4434], "adsorbed_per_cm": [4180, 650, 382, 327, 187, 130], "change_of_zero_point_energy_on_adsorption_eV": 0.09}, "other_relaxed_structures": [{"binding": "No atom of it is within bonding distance of the surface, and it has no ordinary hydrogen bond.", "energy_from_the_same_zero_eV": -0.17}], "structure": {"about": "In Å, from the slab's nearest atom, with z along the outward normal.", "cell_ang": [[10.829, 0.0, 0.0], [0.318, 10.751, 0.0], [0.0, 0.0, 28.0]], "adsorbate": ["H 0.26 -0.24 2.13", "H -0.15 -0.87 2.03"], "nearest_atoms_of_the_slab": ["Zn 0.00 0.00 0.00", "O -1.87 -2.94 1.48", "O -1.87 -0.23 -0.32", "O 0.36 1.84 -0.14", "O 1.34 -1.28 -0.66", "Ga -2.30 -1.98 -0.01", "Ga -0.74 -4.04 0.57", "O 1.11 -4.01 0.95", "Zn 2.32 -2.82 0.28", "O -0.99 -3.05 -0.98"]}}, "orbital_levels_from_the_vacuum_eV": {"about": "A thin slab's edges differ from a thick crystal's, and may be those of either face. An empty level within 1.2 eV of the vacuum is left out.", "r²SCAN+rVV10": {"clean_slab_over_the_whole_zone": {"highest_filled": -7.22, "lowest_empty": -5.28}, "free_adsorbate": {"highest_filled": -10.78}, "with_the_adsorbate_on_the_mesh": {"highest_filled": -7.09, "lowest_empty": -5.08, "shares_of_those_on_the_adsorbate": [0.0, 0.0]}}, "HSE06": {"clean_slab_over_the_whole_zone": {"highest_filled": -8.01, "lowest_empty": -4.99}, "free_adsorbate": {"highest_filled": -11.59}, "with_the_adsorbate_on_the_mesh": {"highest_filled": -7.88, "lowest_empty": -4.79, "shares_of_those_on_the_adsorbate": [0.0, 0.0]}}}, "runs_below": "They are those on the slab with its adsorbate, and any that ran out of memory. The references' had like inputs, and are left out with their warnings. The first steps were stopped after six on purpose, which the DFT code can call a failure.", "run_times": ["search for poses with the learned potential PET-MAD-S 1.6.0 and D3 (95 atoms): 817 s on 16 vCPUs (AMD EPYC).", "r²SCAN+rVV10 first steps from several poses in the DFT code, 3 runs (95 atoms): 169 to 356 s each on 8 vCPUs (AMD EPYC).", "r²SCAN+rVV10 relaxation, 4 runs (95 atoms): 41 to 135 s each on 8 vCPUs (AMD EPYC).", "r²SCAN+rVV10 forces at displaced structures, for vibrations, in the DFT code (95 atoms): 409 s on 8 vCPUs (AMD EPYC).", "r²SCAN+rVV10 single point, 2 runs (95 atoms): 89 to 165 s each on 8 vCPUs (AMD EPYC).", "rev-vdW-DF2 and RPBE single points (95 atoms): 36 s on 8 vCPUs (AMD EPYC).", "HSE06 single point (95 atoms): 11 s on one H200.", "ωB97M-V single point (95 atoms): 16 s on one H200."]}